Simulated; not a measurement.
{"formula": "Mg2Ir5ZnB2", "space_group": "P4/mbm", "property": "Raman spectrum", "method": {"name": "harmonic modes at Γ, from force constants by perturbation theory in r²SCAN", "program": "The DFT code, with our own scripts for the modes and their symmetries", "known_error": "In our tests on 8 metals, half of 23 measured Raman lines were met within 2.1%, but three were 13 to 15% off."}, "notes": ["Only a few kinds of bond are examined in naming a mode's motion, so it may also stretch others.", "The lines' areas aren't calculated.", "The k-points can move a metal's low modes far: in our tests a denser mesh raised one by half in one metal, and made a large imaginary one real in another.", "The values leave out spin–orbit coupling."], "caution": "Some of these results are doubtful; see the notes after them.", "structure": {"cell": {"a": 9.39, "c": 2.919}, "sites": [["Mg", "4g", 0.1767, 0.6767, 0], ["Ir", "2c", 0, 0.5, 0.5], ["Ir", "8j", 0.0707, 0.2152, 0.5], ["Zn", "2a", 0, 0, 0], ["B", "4g", 0.373, 0.873, 0]], "relaxed_in": "r²SCAN", "starting_structure": "a calculated one from the Materials Project"}, "values": {"lines_allowed_by_symmetry": 16, "strongest_line_cm-1": null, "strongest_line_percent_of_area": null, "strongest_line_efficiency_1e-9_per_cm_per_sr": null, "total_efficiency_1e-9_per_cm_per_sr": null, "lines": [{"frequency_cm-1": 5, "symmetry": "B1g", "kinetic_energy_and_motion": "Ir 89%"}, {"frequency_cm-1": 80, "symmetry": "Eg", "kinetic_energy_and_motion": "Ir 97%"}, {"frequency_cm-1": 84, "symmetry": "B2g", "kinetic_energy_and_motion": "Ir 99%"}, {"frequency_cm-1": 95, "symmetry": "Eg", "kinetic_energy_and_motion": "Ir 100%"}, {"frequency_cm-1": 95, "symmetry": "A1g", "kinetic_energy_and_motion": "Ir 98%"}, {"frequency_cm-1": 130, "symmetry": "B1g", "kinetic_energy_and_motion": "Ir 97%"}, {"frequency_cm-1": 180, "symmetry": "B2g", "kinetic_energy_and_motion": "Ir 99%"}, {"frequency_cm-1": 194, "symmetry": "A1g", "kinetic_energy_and_motion": "Ir 99%"}, {"frequency_cm-1": 205, "symmetry": "B1g", "kinetic_energy_and_motion": "Mg 88%"}, {"frequency_cm-1": 215, "symmetry": "Eg", "kinetic_energy_and_motion": "Mg 98%"}, {"frequency_cm-1": 291, "symmetry": "A1g", "kinetic_energy_and_motion": "Mg 94%"}, {"frequency_cm-1": 310, "symmetry": "B2g", "kinetic_energy_and_motion": "Mg 99%"}, {"frequency_cm-1": 522, "symmetry": "B2g", "kinetic_energy_and_motion": "B 98%; stretches Ir–B"}, {"frequency_cm-1": 528, "symmetry": "B1g", "kinetic_energy_and_motion": "B 97%; stretches Ir–B"}, {"frequency_cm-1": 561, "symmetry": "A1g", "kinetic_energy_and_motion": "B 96%; stretches Ir–B"}, {"frequency_cm-1": 581, "symmetry": "Eg", "kinetic_energy_and_motion": "B 99%; stretches Ir–B"}], "optical_modes_by_where_symmetry_allows_them": {"Raman": "4A1g + 4B1g + 4B2g + 4Eg", "infrared": "4A2u + 11Eu", "neither Raman nor infrared": "2A1u + 4A2g + 4B1u + B2u"}}, "ground_state": {"method": "r²SCAN", "program": "dft", "energy_above_hull_meV_per_atom": 0, "magnetic_order": "none"}, "notes_on_the_results": {"notes": ["In r²SCAN the crystal has no gap, so any laser would be in resonance.", "The lowest frequency is too near zero to tell whether the crystal would distort, since for such a vibration a real one under 20 cm⁻¹ can't be told from an imaginary one.", "A separate calculation of its harmonic spectrum, by frozen waves, found no imaginary mode at its own wavevectors."]}, "run_times": {"this_property": ["r²SCAN DFPT Γ-point phonons with their ground state (20 atoms, 352 k-points): 67 min on 16 vCPUs (Intel Xeon)."]}}